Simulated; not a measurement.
{"formula": "AuIn2", "space_group": "Fm-3m", "property": "the elastic constants, and the bulk, shear and Young's moduli", "method": {"name": "small strains, starting from the crystal as relaxed in optB86b-vdW", "program": "VASP 6.6.1", "run_in": "optB86b-vdW", "as_run": ["VASP strained the relaxed crystal, in optB86b-vdW."], "in_general": "The cell is strained slightly along each independent direction, its atoms are relaxed, and the elastic constants are read from the stresses, in the ground state's own method and magnetic order. The moduli are Hill's means for a dense polycrystal at 0 K. They say how a perfect crystal gives at first, and nothing of when it yields or breaks. Our DFT code, VASP or ABINIT gives the forces and stresses, and our own scripts fit the constants to them. Outside our DFT code they also relax the atoms, and they correct VASP's stress for its cutoff."}, "notes": ["VASP strained the relaxed crystal, in optB86b-vdW."], "structure": {"cell": {"a": 6.62}, "sites": [["Au", "4a", 0, 0, 0], ["In", "8c", 0.25, 0.25, 0.25]], "relaxed_in": "optB86b-vdW", "starting_structure": "a measured one from the Crystallography Open Database"}, "values": {"bulk_modulus_in_GPa": 61, "shear_modulus_in_GPa": 18, "Young's_modulus_in_GPa": 50}, "notes_on_the_results": {"notes": ["Elastic constants in GPa (atoms relaxed under strains of about 2%): C₁₁ = 83.6, C₁₂ = 49.4, C₄₄ = 19.3.", "A polycrystal, by Hill's mean: bulk modulus 60.8 GPa, shear modulus 18.4 GPa, Young's modulus 50.1 GPa, Poisson's ratio 0.36."]}, "run_times": {"this_calculation": ["The learned potential PET-OMat, finite-difference Hessian to precondition DFT's relaxation, 2 runs (3 atoms): 9 to 11 s each on 4 vCPUs (Intel Xeon).", "VASP, optB86b-vdW relaxation in a fixed cell for the elastic constants, 2 runs (3 atoms, 16×16×16 k-mesh): 4.6 min (2 steps) and 7.9 min (3 steps) on 16 vCPUs.", "Together these used 3.4 vCPU-hours."]}}